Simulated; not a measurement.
{"formula": "Rb2Sb4S7", "space_group": "P-1", "property": "Bader charges", "method": {"name": "r²SCAN+rVV10, with Bader's analysis of the density", "program": "our DFT code", "known_error": "In our tests on over 100 crystals, our DFT code's and VASP's mean charges of an element differed by 0.01 e in the median, and by about 0.3 e at most, in perchlorates, where our DFT code's match a calculation with all the electrons."}, "notes": ["Sites are numbered by element in the order of the structure's list, and are given only where an element's atoms differ by 0.05 e or more.", "A Bader charge is not an oxidation state: in a salt it's usually smaller, and in an alloy it also counts how the atoms share the space.", "Our own script averages the atoms' charges, and gives any maximum of the density on a bond between two like atoms of a non-metal or metalloid to those atoms.", "The values leave out spin–orbit coupling.", "The remaining notes are on the crystal's structure and ground state.", "The gap in r²SCAN+rVV10 is typically 20 to 30% too narrow, by our tests."], "caution": "The crystal's structure or ground state is in some doubt; see the notes after the results.", "structure": {"cell": {"a": 7.879, "b": 9.524, "c": 11.21, "alpha": 83.46, "beta": 84.52, "gamma": 70.67}, "sites": [["Rb", "2i", 0.1183, 0.216, 0.4504], ["Rb", "2i", 0.2333, 0.7986, 0.8772], ["Sb", "2i", -0.014, 0.3047, 0.7675], ["Sb", "2i", 0.2392, 0.3417, 0.0379], ["Sb", "2i", 0.3553, 0.9157, 0.1713], ["Sb", "2i", 0.4607, 0.4752, 0.662], ["S", "2i", 0.0366, 0.5552, 0.8379], ["S", "2i", 0.0682, 0.9473, 0.2857], ["S", "2i", 0.1372, 0.1546, 0.9482], ["S", "2i", 0.2741, 0.5248, 0.4674], ["S", "2i", 0.3215, 0.6042, 0.1445], ["S", "2i", 0.3879, 0.1554, 0.2121], ["S", "2i", 0.453, 0.2177, 0.6617]], "relaxed_in": "r²SCAN+rVV10", "starting_structure": "a calculated one from the Materials Project"}, "values": {"mean_charges_e": {"Rb": 0.83, "Sb": 1.22, "S": -0.94}, "charges_of_unlike_sites_e": {"S1": -0.95, "S2": -0.98, "S3": -0.92, "S4": -0.95, "S5": -0.95, "S6": -0.95, "S7": -0.85}, "mean_basin_volumes_Å3": {"Rb": 28.2, "Sb": 24.7, "S": 31.8}}, "ground_state": {"method": "r²SCAN+rVV10", "program": "our DFT code", "energy_above_hull_meV_per_atom": 14, "magnetic_order": "none"}, "notes_on_the_results": {"notes": ["The basins leave out 4% of the cell, where the density is under 0.001 electrons per bohr³.", "The remaining notes are on the crystal's structure and ground state.", "The crystal lies 14 meV per atom above another structure of this formula, one built by analogy with a form of K₂Sb₄S₇, in space group C2/c."]}, "run_times": {"this_property": ["Our DFT code, r²SCAN+rVV10 single point with Bader charges (26 atoms, 60 k-points): 44 s on 16 vCPUs (AMD EPYC)."]}}